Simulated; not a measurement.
{"formula": "Cs4LiMn3Br12", "space_group": "Im-3m", "property": "orbital make-up of the electronic states", "method": {"name": "r²SCAN+U+rVV10 (U = 1.7 eV on Mn), with Löwdin's projections of the states", "program": "our DFT code", "known_error": "In our tests on eleven compounds of Cr to Ni, VASP's U, which acts on other orbitals than our DFT code's, gave the d states 1 to 9 points more of the valence edge, in one made the lowest empty state another band's, and moved the d states' centre up by up to 0.4 eV and the anion's p down by up to 0.6 in the five where those were compared, while another choice of orbitals often changes a share by 10 to 60% of itself."}, "notes": ["Our DFT code projects the states on free atoms' orbitals, made orthogonal by Löwdin's method, and our own script averages over energy, so counts and shares are approximate.", "A shell's centre is the mean energy of the middle 80% of its filled states, over all its element's atoms, and its marks are the means around their 10% and 90% points. Its count includes its share of the bonds, so a formally empty shell has one too.", "Energies are from the Fermi level, and states are counted down to −12 eV, or −17 for Cs 5p and Br 4p. A shell may have gaps between its marks, so its centre is a mean and needn't be a level. Weight in a distant band can pull a mark far out, and the centre too.", "The U lowers the filled states of the shell that it acts on and raises the empty ones, so these figures depend on its size.", "Densities of states are of both spins, and are converged to about 5%, except beside narrow peaks and in dips. Those at the Fermi level are averaged over about 0.1 eV, so beside a steep edge they take in its tail.", "The empty d shell of Cs isn't projected on, though those of Ca, Sr and Ba are. So the other atoms' figures take in part of that weight, and can read up to about a fifth higher than they would beside one of those three.", "The rest of the states lies in shells that aren't named, such as most elements' outer s, or in no orbital, as between the atoms. Most metals' empty p shells aren't projected on, so their neighbours' counts and shares take in part of that weight.", "These states are calculated without spin–orbit coupling, which would split Br 4p and Cs 5p.", "The remaining notes are on the crystal's structure and ground state.", "r²SCAN+U+rVV10 can choose the wrong magnetic order, or give one to a crystal that really has none."], "caution": "The crystal's structure or ground state is in some doubt; see the notes after the results.", "values": {"filled_shells": {"Cs 5p": {"electrons_per_atom": 6.0, "centre_eV": -6.89, "lower_mark_eV": -7.0, "upper_mark_eV": -6.7}, "Mn 3d": {"electrons_per_atom": 5.2, "centre_eV": -3.83, "lower_mark_eV": -4.6, "upper_mark_eV": -1.7}, "Br 4p": {"electrons_per_atom": 5.6, "centre_eV": -1.84, "lower_mark_eV": -3.8, "upper_mark_eV": -0.8}}, "states_at_the_fermi_level_per_eV_per_atom": 0.24, "mean_states_per_eV_per_atom_in_ranges_from_the_fermi_level": {"−1.5 to 0 eV": 1.02, "−0.3 to 0 eV": 0.22, "0 to 0.3 eV": 0.16, "0 to 1.5 eV": 0.033}, "shares_at_the_fermi_level_percent": {"Br 4p": 76, "Mn 3d": 22, "the rest": 2}, "states_at_the_fermi_level_per_eV_per_atom_of_its_element": {"Mn 3d": 0.35, "Br 4p": 0.3}}, "structure": {"cell": {"a": 10.687}, "sites": [["Cs", "8c", 0.25, 0.25, 0.25], ["Li", "2a", 0, 0, 0], ["Mn", "6b", 0, 0.5, 0.5], ["Br", "12d", 0.25, 0, 0.5], ["Br", "12e", 0.258, 0, 0]], "relaxed_in": "r²SCAN+U+rVV10 (U = 1.7 eV on Mn)", "starting_structure": "a calculated one from the Alexandria database"}, "ground_state": {"method": "r²SCAN+U+rVV10", "program": "our DFT code", "energy_above_hull_meV_per_atom": 19, "magnetic_order": "ferromagnetic"}, "notes_on_the_results": {"notes": ["Within 1.5 eV of the Fermi level the density of states, per eV and atom and averaged over about 0.1 eV, is highest (1.85) at −1.00 eV. It stays above half of that from −2.23 to −0.63 eV, which reaches beyond those 1.5 eV. Within 1.5 eV of the Fermi level it is lowest (0.000) at the upper end of that range.", "The remaining notes are on the crystal's structure and ground state.", "The electrons with a U may settle in several states, and this is the lowest that a search found in this cell.", "The ground state's Fermi level lies about 0.3 eV below a gap of about 2.9 eV, with 1 hole between them for every 20 atoms. A functional without exact exchange, or a high symmetry, can spread out a carrier that the real crystal traps.", "The crystal comes out as a metal with its U, which suits insulators: a U favours moments, and an order of charges or orbitals that would open a gap can be missed."]}, "run_times": {"this_property": ["Our DFT code, r²SCAN+U+rVV10 single point with density of states (20 atoms, 5×5×5 k-mesh, 9×9×9 k-mesh for the density of states, spin-polarised): 86 s on 16 vCPUs (Intel Xeon)."]}}